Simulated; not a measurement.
{"material": "amorphous SiO₂/largely crystalline HfO₂ with an oxide layer of 50% Al and 50% Y", "family": "dipole layers between amorphous silica and largely crystalline hafnia", "design": {"dopant": "Y", "codopant": "Al", "share": 50}, "added_cations_1e14_per_cm2": {"Al": 3.63, "Y": 3.63}, "method": "Learned potentials made this structure. NEP89 quenched the two films, and PET-MAD relaxed them, and then, with every mass set to 25 u, melted the middle of the stack at 5000 K, held it at 3200 K for 4.5 ps, cooled it to 1400 K in 9 ps and then to 100 K, and relaxed it. r²SCAN at 500 eV (PAW, Γ point, dipole correction) then relaxed it for up to 12 steps, towards 0.12 eV/Å. Atoms tagged 0 stayed where the potentials put them, and those tagged 2 moved as one body. The undoped stacks' and crystalline oxides' values were calculated beforehand in the DFT code, with the same PAW files. A threshold shift is the vacuum step of a blank, which is the same stack with a layer of HfO₂, less this stack's.", "check_against_measurements": "This method missed its check: for six elements, differences between mean shifts were 0.32 V off, where 0.25 was allowed and predicting no change gives 0.44. That supports a large change's direction, and not its size. The other quantities are unchecked. Measured with Al alone, in other stacks: +40 mV for each 10¹⁴/cm² (Suarez-Segovia et al., IEEE Electron Device Letters), and +0.12 V for 0.56 nm of its oxide (Zheng et al., IEEE Transactions on Electron Devices, 2022). Measured with Y alone, in other stacks: −0.14 V for 0.1 nm of its oxide, and −0.22 V for 0.7 nm (Zheng et al., IEEE Transactions on Electron Devices, 2022).", "limits": "There is no silicon channel, gate metal or fixed charge, and the layer was put at the interface by hand. The potentials have no explicit long-range electrostatics. PET-MAD's energies favour large dipoles more than r²SCAN's do, so it probably exaggerates differences between layers. The slab's free faces can set its gap. The melt's height is fixed by an assumed volume for each oxide, which the added thickness mostly repeats.", "note": "This is one small glass. Its step scatters from glass to glass by 0.6 to 1.2 V, depending on the layer, so only the mean of many is a prediction. A state's shares are as the DFT code divides it among the atoms, and another division would give other shares.", "zero_of_the_shifts": "The blank only adds HfO₂ to HfO₂, which should shift nothing, yet its vacuum step lies 0.26 ± 0.05 V from that of the stack with no layer, for an unknown cause. So the zero of these shifts is unsure by about that much, and those from the blank were mostly more negative than the measured ones. This layer's mean shift is negative from the blank and positive from the stack with no layer, so the calculation doesn't show which way it moves a threshold.", "threshold_shift_of_all_cells_V": {"mean": -0.181, "standard_error": 0.07, "cells": 128, "mean_from_the_stack_with_no_layer": 0.084}, "r2SCAN": {"vacuum_step_hafnia_less_silica_eV": -0.725, "slab_gap_eV": 4.151, "highest_filled_state_shares": {"Si": 0.0, "O": 0.95, "Hf": 0.05, "Y": 0.0, "Al": 0.0}, "lowest_empty_state_shares": {"Si": 0.19, "O": 0.66, "Hf": 0.04, "Y": 0.09, "Al": 0.02}, "threshold_shift_V": -0.667, "largest_force_left_eV_per_angstrom": 0.102, "dopants": {"Al": {"effective_coordination_number": 4.36, "oxygen_bond_angstrom": 1.799, "share_of_its_oxygens_on_Si": 0.25, "share_of_its_oxygens_on_Hf": 0.69}, "Y": {"effective_coordination_number": 4.02, "oxygen_bond_angstrom": 2.199, "share_of_its_oxygens_on_Si": 0.47, "share_of_its_oxygens_on_Hf": 0.47}}, "Si_O_Si_bridges": 42, "oxygens_on_one_Si": 12, "O_O_bonds": 0}, "structure_from_the_learned_potentials": {"cell_angstrom": [10.5, 10.5, 29.0], "elements": "Si O O O O O O O O O Si Si O Si O O O O O Si O O Si Si Si O O Si O O O O O Si Si Si Si O O O Si O Si O O Si O Si O O O O O O O Si Si O O Si O Si Si O O Si O O O O O Si Hf Hf O Hf Hf O O O Hf O Hf O O O O O O O O O O O Hf Hf O O O O O O O O O O O Hf O O O Hf O Hf Hf O Hf O O Hf O Hf Hf O O Hf O O Hf O O Hf Hf O Hf O O O Hf O Hf O O Hf Y O O O O O O Y Al O Al Al Y O O O O Y O Al", "tags": "01001000000011111010000110011010001111010101011010101011001001100001111011121212221222222221112211222112122112121211121212221112211121211112122111111111111111111111", "positions_angstrom": [[1.001, 0.464, 6.464], [0.684, 8.838, 10.037], [0.733, 9.462, 5.838], [10.414, 1.648, 6.123], [7.595, 9.207, 10.674], [9.079, 9.995, 8.802], [3.467, 5.588, 7.677], [7.79, 6.24, 5.476], [2.524, 7.428, 5.851], [0.857, 7.606, 7.789], [3.625, 1.691, 6.928], [9.263, 5.832, 6.059], [9.615, 9.875, 12.336], [7.162, 9.202, 14.706], [7.137, 3.118, 15.4], [9.492, 2.099, 12.666], [7.737, 4.808, 9.883], [1.061, 4.887, 8.026], [2.582, 6.737, 10.624], [0.24, 6.236, 8.419], [2.949, 3.075, 7.415], [9.174, 3.035, 8.156], [0.988, 7.881, 6.187], [8.646, 3.318, 11.927], [3.08, 5.238, 11.126], [4.939, 6.402, 5.528], [7.831, 2.153, 6.098], [10.396, 0.811, 12.064], [10.381, 6.286, 9.987], [4.55, 7.909, 7.608], [4.642, 9.34, 10.156], [6.599, 3.22, 8.156], [0.977, 0.293, 8.07], [2.572, 4.368, 8.289], [6.328, 3.805, 14.162], [0.113, 10.211, 9.318], [9.904, 6.265, 11.523], [8.594, 7.23, 11.918], [10.41, 6.859, 5.466], [7.354, 3.832, 12.785], [3.802, 6.824, 6.643], [5.041, 2.97, 13.727], [9.294, 2.764, 6.532], [8.224, 2.533, 10.542], [5.089, 1.95, 6.26], [8.336, 8.913, 12.05], [2.758, 4.183, 9.887], [7.906, 3.385, 9.133], [2.29, 4.675, 12.466], [3.947, 0.714, 8.161], [0.606, 9.94, 15.923], [9.305, 6.053, 7.683], [0.167, 0.868, 10.472], [6.349, 5.993, 7.638], [4.602, 5.019, 11.514], [3.954, 9.885, 11.559], [7.565, 9.588, 9.132], [6.233, 4.165, 5.701], [0.632, 7.149, 12.203], [6.339, 5.727, 6.031], [6.504, 0.295, 8.906], [4.892, 0.285, 9.412], [1.6, 7.964, 11.088], [2.498, 0.951, 6.016], [7.126, 8.416, 8.113], [6.422, 2.822, 6.569], [9.533, 4.225, 5.807], [9.603, 4.721, 11.966], [5.776, 7.07, 9.895], [4.175, 0.967, 10.908], [4.435, 9.859, 13.088], [5.906, 7.376, 8.343], [3.64, 0.412, 17.721], [9.039, 2.988, 19.417], [0.704, 4.374, 15.916], [8.937, 7.031, 23.105], [7.339, 5.41, 18.171], [1.934, 8.285, 21.52], [10.335, 9.586, 19.815], [1.937, 0.31, 21.715], [3.686, 9.697, 22.004], [5.436, 8.285, 21.522], [7.29, 1.604, 16.654], [0.189, 5.881, 23.528], [3.686, 3.074, 23.476], [8.936, 5.558, 21.719], [0.186, 8.321, 23.477], [5.435, 3.034, 21.519], [7.182, 3.073, 23.475], [7.186, 8.323, 23.48], [3.688, 0.634, 23.529], [9.35, 1.379, 16.718], [5.602, 4.304, 17.971], [4.015, 6.776, 19.64], [3.686, 4.446, 22.004], [0.186, 9.696, 22.007], [3.606, 1.64, 19.435], [8.513, 8.476, 15.051], [0.187, 3.073, 23.473], [7.185, 0.634, 23.534], [1.937, 3.036, 21.519], [7.192, 6.874, 19.462], [0.24, 4.263, 19.837], [3.687, 5.883, 23.531], [5.284, 1.625, 17.44], [8.935, 8.285, 21.522], [5.438, 0.31, 21.715], [0.037, 0.042, 17.982], [7.723, 6.46, 16.427], [5.435, 5.56, 21.716], [3.776, 4.119, 19.819], [7.186, 9.696, 22.009], [1.902, 9.702, 18.067], [1.938, 7.03, 23.102], [5.473, 8.019, 19.417], [7.429, 1.904, 18.728], [0.398, 5.47, 17.614], [8.935, 0.309, 21.72], [0.25, 7.054, 16.006], [5.437, 1.781, 23.103], [4.517, 9.6, 18.869], [8.936, 1.781, 23.104], [5.436, 7.031, 23.105], [7.185, 5.884, 23.529], [8.996, 4.243, 17.848], [1.878, 8.449, 16.439], [0.162, 1.708, 19.242], [0.187, 0.634, 23.529], [1.937, 1.783, 23.102], [9.48, 6.766, 18.267], [2.253, 2.695, 14.7], [3.781, 5.536, 18.145], [7.185, 4.447, 22.004], [2.004, 1.824, 17.185], [0.187, 4.446, 22.003], [7.156, 9.396, 19.906], [7.256, 4.138, 19.913], [3.383, 4.845, 15.992], [8.789, 8.326, 19.466], [1.939, 5.561, 21.712], [1.934, 2.808, 19.449], [3.682, 8.324, 23.474], [8.935, 3.035, 21.52], [5.456, 2.78, 19.278], [1.978, 5.648, 14.536], [6.868, 0.077, 15.46], [1.222, 0.972, 12.953], [2.094, 6.738, 17.64], [2.064, 4.209, 18.028], [5.326, 6.77, 17.337], [5.796, 8.221, 14.965], [3.212, 2.566, 12.831], [2.294, 3.448, 16.33], [6.048, 5.398, 14.431], [6.102, 6.598, 15.722], [9.115, 7.675, 16.486], [0.498, 1.424, 15.108], [9.046, 9.158, 17.598], [2.518, 9.138, 11.697], [7.17, 9.259, 13.083], [2.906, 7.668, 14.732], [6.538, 5.811, 11.298], [3.55, 9.794, 15.97], [4.154, 8.934, 14.568]]}, "structure_after_r2SCAN": {"cell_angstrom": [10.5, 10.5, 29.0], "elements": "Si O O O O O O O O O Si Si O Si O O O O O Si O O Si Si Si O O Si O O O O O Si Si Si Si O O O Si O Si O O Si O Si O O O O O O O Si Si O O Si O Si Si O O Si O O O O O Si Hf Hf O Hf Hf O O O Hf O Hf O O O O O O O O O O O Hf Hf O O O O O O O O O O O Hf O O O Hf O Hf Hf O Hf O O Hf O Hf Hf O O Hf O O Hf O O Hf Hf O Hf O O O Hf O Hf O O Hf Y O O O O O O Y Al O Al Al Y O O O O Y O Al", "tags": "01001000000011111010000110011010001111010101011010101011001001100001111011121212221222222221112211222112122112121211121212221112211121211112122111111111111111111111", "positions_angstrom": [[1.001, 0.464, 6.464], [0.718, 8.857, 10.014], [0.733, 9.462, 5.838], [10.414, 1.648, 6.123], [7.611, 9.167, 10.66], [9.079, 9.995, 8.802], [3.467, 5.588, 7.677], [7.79, 6.24, 5.476], [2.524, 7.428, 5.851], [0.857, 7.606, 7.789], [3.625, 1.691, 6.928], [9.263, 5.832, 6.059], [9.76, 9.877, 12.204], [7.415, 9.121, 14.621], [7.381, 3.04, 15.231], [9.603, 2.107, 12.592], [7.756, 4.799, 9.892], [1.061, 4.887, 8.026], [2.63, 6.762, 10.566], [0.24, 6.236, 8.419], [2.949, 3.075, 7.415], [9.174, 3.035, 8.156], [0.988, 7.881, 6.187], [8.764, 3.314, 11.843], [3.098, 5.263, 11.082], [4.939, 6.402, 5.528], [7.831, 2.153, 6.098], [10.508, 0.834, 11.986], [10.41, 6.324, 9.978], [4.55, 7.909, 7.608], [4.621, 9.304, 10.042], [6.599, 3.22, 8.156], [0.977, 0.293, 8.07], [2.572, 4.368, 8.289], [6.51, 3.723, 14.044], [0.116, 10.217, 9.306], [9.975, 6.28, 11.524], [8.677, 7.253, 11.907], [10.41, 6.859, 5.466], [7.474, 3.824, 12.666], [3.802, 6.824, 6.643], [5.261, 2.852, 13.586], [9.294, 2.764, 6.532], [8.273, 2.505, 10.494], [5.089, 1.95, 6.26], [8.449, 8.943, 12.0], [2.781, 4.177, 9.873], [7.906, 3.385, 9.133], [2.303, 4.709, 12.399], [3.947, 0.714, 8.161], [0.947, 9.925, 15.72], [9.305, 6.053, 7.683], [0.218, 0.924, 10.391], [6.349, 5.993, 7.638], [4.614, 4.973, 11.483], [4.019, 9.827, 11.485], [7.565, 9.588, 9.132], [6.233, 4.165, 5.701], [0.711, 7.162, 12.183], [6.339, 5.727, 6.031], [6.504, 0.295, 8.906], [4.905, 0.276, 9.381], [1.641, 7.986, 11.055], [2.498, 0.951, 6.016], [7.126, 8.416, 8.113], [6.422, 2.822, 6.569], [9.533, 4.225, 5.807], [9.712, 4.719, 11.907], [5.787, 7.035, 9.895], [4.256, 0.933, 10.875], [4.656, 9.701, 12.931], [5.906, 7.376, 8.343], [3.98, 0.33, 17.532], [9.369, 2.844, 19.154], [0.993, 4.192, 15.795], [9.302, 6.955, 22.824], [7.717, 5.309, 17.944], [2.298, 8.21, 21.24], [10.665, 9.482, 19.556], [2.301, 0.235, 21.434], [4.051, 9.622, 21.724], [5.8, 8.21, 21.242], [7.58, 1.536, 16.501], [0.554, 5.806, 23.248], [4.051, 2.999, 23.195], [9.301, 5.483, 21.438], [0.551, 8.245, 23.196], [5.799, 2.959, 21.238], [7.547, 2.998, 23.194], [7.55, 8.248, 23.199], [4.052, 0.559, 23.248], [9.639, 1.312, 16.577], [5.941, 4.288, 17.71], [4.324, 6.729, 19.421], [4.051, 4.37, 21.723], [0.551, 9.62, 21.726], [3.96, 1.565, 19.245], [8.784, 8.362, 14.798], [0.551, 2.997, 23.193], [7.55, 0.558, 23.253], [2.301, 2.96, 21.238], [7.515, 6.785, 19.215], [0.561, 4.217, 19.497], [4.052, 5.808, 23.251], [5.583, 1.597, 17.232], [9.3, 8.21, 21.242], [5.803, 0.234, 21.434], [0.358, -0.063, 17.768], [7.989, 6.356, 16.172], [5.8, 5.484, 21.435], [4.14, 4.058, 19.561], [7.55, 9.62, 21.728], [2.23, 9.636, 17.866], [2.302, 6.955, 22.822], [5.798, 7.941, 19.138], [7.724, 1.801, 18.549], [0.696, 5.269, 17.509], [9.3, 0.234, 21.439], [0.555, 6.952, 15.699], [5.801, 1.705, 22.822], [4.827, 9.574, 18.756], [9.301, 1.706, 22.823], [5.8, 6.955, 22.824], [7.549, 5.809, 23.248], [9.299, 4.076, 17.569], [2.164, 8.387, 16.247], [0.517, 1.619, 19.024], [0.551, 0.558, 23.249], [2.302, 1.707, 22.822], [9.76, 6.6, 18.006], [2.585, 2.608, 14.525], [4.084, 5.513, 17.921], [7.549, 4.371, 21.723], [2.392, 1.772, 17.008], [0.552, 4.371, 21.723], [7.522, 9.313, 19.6], [7.621, 4.059, 19.643], [3.663, 4.84, 15.757], [9.116, 8.206, 19.203], [2.304, 5.485, 21.432], [2.302, 2.687, 19.184], [4.047, 8.249, 23.194], [9.3, 2.96, 21.24], [5.766, 2.748, 19.039], [2.083, 5.665, 14.439], [7.122, -0.11, 15.534], [1.359, 0.999, 12.82], [2.331, 6.654, 17.434], [2.454, 4.126, 17.815], [5.572, 6.808, 17.124], [6.073, 8.099, 14.752], [3.443, 2.648, 12.627], [2.67, 3.392, 16.118], [6.216, 5.32, 14.264], [6.341, 6.505, 15.547], [9.43, 7.524, 16.205], [0.792, 1.454, 14.971], [9.436, 8.993, 17.324], [2.562, 9.15, 11.676], [7.36, 9.448, 13.045], [3.153, 7.604, 14.547], [6.568, 5.796, 11.33], [3.901, 9.664, 15.832], [4.433, 8.81, 14.414]]}, "run_times": ["melt and quench of 2 cells with the learned potential PET-MAD, 64 runs (164 atoms): 1,967 to 5,320 s each on 4 vCPUs (AMD EPYC, Intel Xeon).", "r²SCAN relaxation, 128 runs (164 atoms): 101 to 835 s each on 16 vCPUs (AMD EPYC, Intel Xeon).", "HSE06 single point, 4 runs (164 atoms): 487 to 615 s each on 16 vCPUs (AMD EPYC)."]}